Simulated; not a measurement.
{"formula": "LaYCl6", "space_group": "R-3", "property": "band gap", "method": {"name": "HSE06, without phonons or spin–orbit coupling, but for the values that name the coupling", "program": "dft"}, "notes": ["HSE06's band edges were sought on its k-mesh, at points where the ground state's bands lie at or near their edges, and where its own levels pointed to a narrower gap. So a place that symmetry doesn't fix is usually taken from those bands, and is only rough.", "Coordinates of k are in the reciprocal axes of the conventional cell."], "structure": {"cell": {"a": 6.571, "c": 18.791}, "sites": [["La", "3a", 0, 0, 0], ["Y", "3b", 0, 0, 0.5], ["Cl", "18f", 0.0133, 0.331, 0.2476]], "relaxed_in": "r²SCAN+rVV10", "starting_structure": "a calculated one from the Alexandria database"}, "values": {"band_gap_eV": 5.98, "gap_type": "indirect", "valence_top_at": "near k = (0.3, 0.1, 0.38)", "conduction_bottom_at": "zone-boundary point k = (0, 0.5, 1)", "least_direct_gap_eV": 6.11, "least_direct_gap_at": "zone-boundary point k = (0, 0.5, 1)", "band_gap_with_spin_orbit_eV": 5.9}, "ground_state": {"method": "r²SCAN+rVV10", "program": "dft", "energy_above_hull_meV_per_atom": 85, "band_gap_eV": 4.87, "magnetic_order": "none"}, "notes_on_the_results": {"notes": ["The gap with spin–orbit coupling is HSE06's, less the 0.08 eV that the coupling takes from the gap in r²SCAN on this structure."], "on_the_method": {"known_error": "In our tests on ten ionic halides to which it gave 4 to 6 eV, HSE06 was 1.1 to 2.6 eV narrower than the measured band gap."}}, "run_times": {"this_property": ["HSE06 single point with band energies (8 atoms, 25 k-points, bands at 4 k-points): 17 s on 16 vCPUs (Intel Xeon).", "r²SCAN single point, 2 runs (8 atoms): 9 s (50 k-points) and 15 s (196 k-points) on 4 vCPUs (Intel Xeon).", "r²SCAN single point with band energies, 3 runs (8 atoms, 50 k-points): from 8 s (bands at 15 k-points) to 17 s (bands at 65 k-points) on 4 vCPUs (Intel Xeon), summing to 36 s.", "r²SCAN+SOC single point with band energies (8 atoms, 50 k-points, with a search for the band edges over many further k-points): 5 s on 16 vCPUs (AMD EPYC).", "Together these used 9.9 vCPU-minutes.", "Of these, the runs added for a study of the band edges with spin–orbit coupling (methods run: r²SCAN, r²SCAN+SOC) used 5.3 vCPU-minutes.", "A calculation may also rest on runs that weren't added for it."]}}